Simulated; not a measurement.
{"formula": "ScZrNiZn", "space_group": "F-43m", "property": "optical response and colour of a metal", "method": {"name": "r²SCAN", "program": "dft", "known_error": "In our tests on 21 metals, its reflectance near 633 nm missed the measured one by 4 percentage points in the median, but by 19 to 28 in copper, TiN and AuAl₂, and in an earlier test by 38 in VN."}, "notes": ["The spectrum is that of independent particles, without local fields or spin–orbit coupling. The free electrons' damping isn't calculated, but taken as 0.1 eV. The transitions between bands are smeared by 0.1 eV, and their lifetimes, which would smooth peaks and dips, are left out.", "A reflectance is a flat surface's at normal incidence, and the colour is that of its mirror reflection in daylight. They and ε are means over polarisations. The film is free-standing and has that mean ε, and the sunlight is AM1.5G. The sphere is far smaller than the wavelength, and a value for a range is a mean over photon energy. The dip is the lowest clear local minimum from 390 to 750 nm, and its place is only rough.", "These are the figures of the magnetic order that is given, and can change much with that order. The plasma energy and colour can be far off if the moments are false. Its magnetic order, with its orbitals, has less symmetry than the structure, and so adds to any difference between polarisations. Domains, or warmth, would average that part out.", "The lowest plasmon is taken as the first energy at which ε₁ rises through zero with an ε₂ under 2, or under 5 if that zero is sharp. The strongest peak of energy loss can lie far higher. Over 8 eV ε₁ often grazes zero, so the plasmon can be many eV wide, and another zero could have counted. Its energy hasn't been tested against measurement."], "caution": "The crystal's structure or ground state is in some doubt; see the notes after the results.", "structure": {"cell": {"a": 6.505}, "sites": [["Sc", "4a", 0, 0, 0], ["Zr", "4b", 0.5, 0.5, 0.5], ["Ni", "4c", 0.25, 0.25, 0.25], ["Zn", "4d", 0.75, 0.75, 0.75]], "relaxed_in": "r²SCAN", "starting_structure": "a calculated one from the Alexandria database"}, "values": {"unscreened_plasma_energy_of_free_electrons_eV": 3.43, "polarisation_of_plasmon_and_onset": "in the direction in which the crystal conducts best", "lowest_plasmon_eV": 14.05, "interband_onset_eV": null, "reflectance_percent": {"450 nm": 45, "550 nm": 43, "633 nm": 38, "650 nm": 39}, "permittivity_at_633_nm": {"ε1": 3.5, "ε2": 10}, "dip_in_reflectance": {"wavelength_nm": 620, "reflectance_percent": 38}, "interband_ε2": {"0.5 eV": 87, "0.75 eV": 35, "1 eV": 26, "1.25 eV": 20, "1.5 eV": 15, "2 eV": 10, "3 eV": 15, "5 eV": 7.4}, "colour_CIELAB": {"L*": 71, "a*": -4, "b*": -4, "C*": 6}, "sunlight_absorbed_by_an_opaque_piece_percent": 47, "daylight_through_a_10_nm_film_percent": 32, "width_of_hyperbolic_range_eV": null, "absorption_of_a_small_sphere_in_water_um2_per_um3": {"400 to 700 nm": 15, "700 to 1350 nm": 8.2}, "mean_interband_ε2_from_800_to_2500_nm": 32}, "ground_state": {"method": "r²SCAN", "program": "dft", "energy_above_hull_meV_per_atom": 108, "magnetic_order": "antiferromagnetic"}, "notes_on_the_results": {"notes": ["The free electrons' plasma energy is 3.43 eV (3.6 along b, 3.6 along a and 3.1 along c). The plasmon is given for light polarised in the direction in which the crystal conducts best. That polarisation's ε₁ first rises through zero at 1.79 eV, but with an ε₂ of 11 that is too damped to count as a plasmon. The lowest zero that is sharp, or has little loss, is the plasmon at 14.05 eV.", "Up to 8 eV, the mean ε₂ of the transitions between bands has a local peak of 16 at 2.4 eV. For light polarised in the direction in which the crystal conducts best, the ε₂ of the transitions between bands is already over 1 at 0.3 eV, the lowest energy that is looked at, so no onset is given. A clear window, in which it stays under 1 just above the plasmon, is looked for only where the plasmon lies under 5 eV.", "Between 0.5 and 5 eV, a small sphere of it in water absorbs with its most prominent peak at 1.84 eV, where its cross-section for each volume is 15 μm² per μm³ and ε is 0.92 + 11i. By 5 eV that cross-section has risen further, to 67. The sphere's plasmon needs ε₁ near −3.5 and a small ε₂.", "The order of its spins splits polarisations that the structure makes alike, so its contrast between polarisations and any hyperbolic range may owe something to that order, and aren't given as values.", "The remaining notes are on the crystal's structure and ground state.", "Only some starts reach its moments, and DFT often gives such a metal moments that the real one lacks, so this one's may not be real."]}, "run_times": {"this_property": ["r²SCAN single point with independent-particle optics (8 atoms, 1,728 k-points, 128 bands, k·p interpolation between the k-points, spin-polarised): 2.1 min on 16 vCPUs (AMD EPYC)."]}}